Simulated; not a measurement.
{"formula": "MgCdTe2", "space_group": "I-42d", "property": "point defect", "of": {"defect": "interstitial H"}, "method": {"name": "DD-RSH-CAM supercell at one k-point, with the atoms held where r²SCAN+rVV10 left them after a search in PBEsol, and corrected for its size", "program": "VASP 6.6.1, with our DFT code for the band gap and the permittivities, and pydefect 0.10.1 for the correction", "known_error": "Hydrogen's levels were 0.13 eV from measured ones on average in eight semiconductors."}, "notes": ["Charges from +1 to −1 were calculated, in a supercell of 48 atoms whose images lie 12.1 Å apart. There, at one mean-value k-point, away from Γ, VASP relaxed ten defect structures with PBEsol, and then, with r²SCAN+rVV10, the best at each charge that the defect held. A relaxation stops, often at its first step in the second functional, once it is predicted to gain under 4 meV more in the first or 8 meV in the second, and that gain is counted. One that runs out of steps may have up to 50 meV left. The size correction (after Kumagai and Oba) uses a static permittivity of 8.6 to 8.7 by axis.", "VASP then ran DD-RSH-CAM on four of the defect's structures and on the perfect cell, with the atoms held. Those are the states that were stable in r²SCAN or might become so, and the hybrid hasn't tested any other charge. The valence-band top is the perfect cell's highest level, moved by r²SCAN's step from its k-point to the true top, and the gap of 3.0 eV is DD-RSH-CAM's by our DFT code. These values leave out spin–orbit coupling, which narrows the ground state's gap by 0.26 eV. DD-RSH-CAM's share of exact exchange falls from 100% at short range to 17% at long range, which is the inverse of the crystal's electronic permittivity, and is half way between at 0.4 Å.", "Only its likeliest places were calculated, so a lower one may have been missed. Only the nearest neighbours are listed, so longer bonds may be left out.", "The remaining notes are on the crystal's structure and ground state.", "The gap in r²SCAN+rVV10 is typically 20 to 30% too narrow, by our tests.", "With spin–orbit coupling a gap in r²SCAN+rVV10 is usually too narrow, so it needn't be nearer the real one than the gap without."], "structure": {"cell": {"a": 6.471, "c": 12.977}, "sites": [["Mg", "4a", 0, 0, 0], ["Cd", "4b", 0, 0, 0.5], ["Te", "8d", 0.2441, 0.25, 0.125]], "relaxed_in": "r²SCAN+rVV10", "starting_structure": "a calculated one from the Materials Project"}, "values": {"host_band_gap_eV": 2.99, "stable_charges": [1, -1], "transition_levels": [{"charges": "+1/-1", "above_valence_band_eV": 1.58, "below_conduction_band_eV": 1.4}]}, "ground_state": {"method": "r²SCAN+rVV10", "program": "our DFT code", "energy_above_hull_meV_per_atom": 3, "magnetic_order": "none"}, "notes_on_the_results": {"notes": ["As the Fermi level rises through the gap, the defect's charge goes from +1 to −1. (+1/−1) lies 1.58 eV above the valence-band top and 1.40 eV below the conduction-band bottom. It takes more than one electron at once (negative U), and there the charge 0 lies 0.50 eV higher.", "Counting from the valence-band top, the study from r²SCAN+rVV10's energies, in HSE06's gap of 2.5 eV, has (+1/−1) at 1.19 eV. That puts (+1/−1) 1.26 eV below HSE06's conduction-band bottom.", "At a charge of +1, it has 1 Te at 1.68 Å. At a charge of −1, it has 2 Mg at 1.91 Å, and 2 Mg atoms have moved 0.7 Å towards it."]}, "run_times": {"this_property": ["Our DFT code, r²SCAN DFPT permittivity and Born charges with their ground state (8 atoms, 75 k-points, further k-points of its own for the field's response): 31 s on 16 vCPUs (AMD EPYC).", "Our DFT code, RPA@r²SCAN dielectric matrix at one q-point with its ground state (8 atoms, 4 k-points, 1,134 empty bands, 150 eV screening cutoff): 51 s on 16 vCPUs (AMD EPYC).", "Our DFT code, DD-RSH-CAM single point (8 atoms, 32 k-points): 48 s on 16 vCPUs (AMD EPYC).", "Our DFT code, r²SCAN single point, 2 runs (8 atoms): 8 s (32 k-points) and 11 s (147 k-points) on 4 vCPUs (AMD EPYC).", "Our DFT code, r²SCAN single point with band energies, 3 runs (8 atoms): from 6 s (32 k-points, bands at 3 k-points) to 11 s (32 k-points, bands at 39 k-points) on 4 vCPUs (AMD EPYC), summing to 27 s.", "Our DFT code, HSE06 single point (8 atoms, 32 k-points): 25 s on 16 vCPUs (AMD EPYC).", "Our DFT code, r²SCAN DFPT Γ-point phonons, permittivity and Born charges with their ground state (8 atoms, 75 k-points, further k-points of its own for the field's response): 50 s on 16 vCPUs (AMD EPYC).", "pydefect, finite-size charge corrections, 19 runs: 2 to 3 s each on 4 vCPUs, summing to 39 s.", "Its runs, timed or not, include those on the perfect crystal, and the semilocal search for the defect's structures."]}}